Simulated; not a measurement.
{"formula": "MnO2", "space_group": "R-3m", "property": "band gap", "method": {"name": "HSE06, without phonons or spin–orbit coupling", "program": "dft", "known_error": "In our tests on 44 magnetic insulators of 3d metals, HSE06 missed the measured gap, mostly an edge of absorption, by 0.7 eV on average, and was usually too wide."}, "notes": ["The least direct gap is taken within one spin.", "HSE06's band edges were sought on its k-mesh, at points where the ground state's bands lie at or near their edges, and where its own levels pointed to a narrower gap. So a place that symmetry doesn't fix is usually taken from those bands, and is only rough.", "Excitations within a partly filled d shell can absorb light far below this gap.", "Coordinates of k are in the reciprocal axes of the conventional cell.", "The remaining notes are on the crystal's structure and ground state.", "r²SCAN+U+rVV10 can choose the wrong magnetic order, or give one to a crystal that really has none."], "caution": "The crystal's structure or ground state is in some doubt; see the notes after the results.", "structure": {"cell": {"a": 2.858, "c": 14.64}, "sites": [["Mn", "3a", 0, 0, 0], ["O", "6c", 0, 0, 0.3982]], "relaxed_in": "r²SCAN+U+rVV10 (U = 1.7 eV on Mn)", "starting_structure": "a calculated one from the Alexandria database"}, "values": {"band_gap_eV": 3.41, "gap_type": "indirect", "valence_top_at": "near k = (0.14, 0.14, 0)", "conduction_bottom_at": "near k = (0, 0.29, 1)", "least_direct_gap_eV": 3.64, "least_direct_gap_at": "near k = (0, 0.26, 0.66)", "sizes_of_the_largest_moments_within_atomic_spheres_μB": {"Mn": 2.7}}, "measured": ["Measured on MnO2 (P42/mnm): band gap 0.26 eV (powder).", "Measured on MnO2 (pyrolusite, P42/mnm): band gap 0.25 eV.", "Measured on MnO2 (β, P42/mnm): band gap 0.26 eV.", "Measured on MnO2 (rutile, P42/mnm): ordered moment 2.34 μB (for Mn, neutron scattering).", "Measured on MnO2 (P42/mnm): ordered moment 2.34 μB (for Mn)."], "ground_state": {"method": "r²SCAN+U+rVV10", "program": "dft", "energy_above_hull_meV_per_atom": 91, "band_gap_eV": 2.28, "magnetic_order": "ferromagnetic", "kind_of_order_is_decided_in_this_method": false}, "notes_on_the_results": {"notes": ["Both edges belong to the majority spin.", "The remaining notes are on the crystal's structure and ground state.", "The crystal lies 91 meV per atom above another structure of this formula, a measured one (COD 1514234) in space group P4_2/mnm.", "The magnetic order is undecided, since the lowest states are too close to rank with confidence.", "The gap depends on the order: in r²SCAN+U+rVV10 and on the same k-points, another state, with opposed spins and no net moment, has a gap that is 0.22 eV wider."]}, "run_times": {"this_property": ["HSE06 single point with band energies (3 atoms, 196 k-points, bands at 3 k-points, spin-polarised): 8 s on 16 vCPUs (Intel Xeon)."]}}